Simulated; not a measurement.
{"material": "amorphous SiO₂/largely crystalline HfO₂ with an oxide layer of 50% Cs and 50% Sc", "family": "dipole layers between amorphous silica and largely crystalline hafnia", "design": {"dopant": "Cs", "codopant": "Sc", "share": 50}, "added_cations_1e14_per_cm2": {"Cs": 3.63, "Sc": 3.63}, "method": "Learned potentials made this structure. NEP89 quenched the two films, and PET-MAD relaxed them, and then, with every mass set to 25 u, melted the middle of the stack at 5000 K, held it at 3200 K for 4.5 ps, cooled it to 1400 K in 9 ps and then to 100 K, and relaxed it. r²SCAN at 500 eV (PAW, Γ point, dipole correction) then relaxed it for up to 12 steps, towards 0.12 eV/Å. Atoms tagged 0 stayed where the potentials put them, and those tagged 2 moved as one body. The undoped stacks' and crystalline oxides' values were calculated beforehand in the DFT code, with the same PAW files. A threshold shift is the vacuum step of a blank, which is the same stack with a layer of HfO₂, less this stack's.", "check_against_measurements": "This method missed its check: for six elements, differences between mean shifts were 0.32 V off, where 0.25 was allowed and predicting no change gives 0.44. That supports a large change's direction, and not its size. The other quantities are unchecked. No measured shift was compared for Cs. Measured with Sc alone, in other stacks: −0.05 V for a whole film of its oxide, with fixed charge taken out (Adachi et al., ECS Transactions 11(4), 157, 2007).", "limits": "There is no silicon channel, gate metal or fixed charge, and the layer was put at the interface by hand. The potentials have no explicit long-range electrostatics. PET-MAD's energies favour large dipoles more than r²SCAN's do, so it probably exaggerates differences between layers. The slab's free faces can set its gap. The melt's height is fixed by an assumed volume for each oxide, which the added thickness mostly repeats.", "note": "This is one small glass. Its step scatters from glass to glass by 0.6 to 1.2 V, depending on the layer, so only the mean of many is a prediction. A state's shares are as the DFT code divides it among the atoms, and another division would give other shares.", "zero_of_the_shifts": "The blank only adds HfO₂ to HfO₂, which should shift nothing, yet its vacuum step lies 0.26 ± 0.05 V from that of the stack with no layer, for an unknown cause. So the zero of these shifts is unsure by about that much, and those from the blank were mostly more negative than the measured ones.", "threshold_shift_of_all_cells_V": {"mean": -1.004, "standard_error": 0.094, "cells": 127, "mean_from_the_stack_with_no_layer": -0.738}, "r2SCAN": {"vacuum_step_hafnia_less_silica_eV": 1.322, "slab_gap_eV": 2.801, "highest_filled_state_shares": {"Si": 0.0, "O": 0.92, "Hf": 0.05, "Sc": 0.02, "Cs": 0.01}, "lowest_empty_state_shares": {"Si": 0.32, "O": 0.66, "Hf": 0.0, "Sc": 0.0, "Cs": 0.02}, "threshold_shift_V": -2.948, "largest_force_left_eV_per_angstrom": 1.48, "dopants": {"Cs": {"effective_coordination_number": 7.0, "oxygen_bond_angstrom": 3.027, "share_of_its_oxygens_on_Si": 0.7, "share_of_its_oxygens_on_Hf": 0.33}, "Sc": {"effective_coordination_number": 4.89, "oxygen_bond_angstrom": 2.055, "share_of_its_oxygens_on_Si": 0.41, "share_of_its_oxygens_on_Hf": 0.59}}, "Si_O_Si_bridges": 44, "oxygens_on_one_Si": 8, "O_O_bonds": 0}, "structure_from_the_learned_potentials": {"cell_angstrom": [10.5, 10.5, 30.0], "elements": "Si Si O O Si O O Si O Si Si Si O O O O Si Si O O O O Si O O O O O Si O Si O O O O O Si O Si O Si O O O O O O O O O Si O Si Si Si Si O Si O O O O O Si Si O O O O O O Si O O O O O O Hf O O O O O Hf O O Hf O Hf O O Hf O O O Hf Hf O Hf Hf O O Hf O O O O Hf Hf O Hf Hf Hf O O O O Hf O O O O O O O Hf O Hf Hf O O Hf O O O O Hf Hf Hf O Hf O O Sc Sc O O Cs O O O Cs Sc O Sc O O Cs Cs", "tags": "1001111011100101110100101010010110101001110001111110100011100001001110101122122121122222211111211212222112122221212111122211111121222121212111221111111111111111", "positions_angstrom": [[7.312, 2.541, 15.079], [10.06, 7.42, 6.524], [2.42, 7.739, 7.662], [3.87, 7.545, 9.705], [10.071, 1.553, 15.57], [0.518, 3.481, 9.644], [6.282, 6.007, 10.132], [6.4, 3.985, 7.07], [5.424, 9.849, 10.684], [2.789, 1.205, 12.23], [7.61, 2.404, 11.803], [7.18, 6.887, 6.218], [9.618, 8.591, 7.576], [4.343, 0.879, 12.527], [2.889, 2.609, 8.586], [0.978, 9.655, 10.469], [10.024, 3.761, 10.9], [7.31, 4.711, 9.89], [6.654, 5.325, 6.128], [0.359, 4.219, 12.229], [2.307, 5.9, 5.867], [6.117, 7.909, 5.487], [4.626, 6.244, 10.414], [0.992, 3.598, 7.061], [4.148, 4.688, 10.098], [8.722, 7.001, 5.658], [10.014, 9.0, 12.558], [6.251, 1.048, 8.634], [8.091, 9.01, 7.941], [2.582, 4.365, 20.907], [3.432, 8.661, 8.513], [2.471, 1.208, 10.625], [0.576, 2.402, 14.504], [0.709, 1.144, 8.508], [6.817, 3.588, 10.973], [4.889, 4.062, 7.64], [1.239, 3.525, 13.462], [2.571, 5.163, 8.341], [4.986, 8.916, 6.112], [1.788, 0.075, 12.846], [1.694, 0.278, 9.559], [0.528, 1.544, 16.939], [0.806, 8.001, 5.62], [0.138, 6.085, 7.285], [6.625, 2.439, 6.489], [6.649, 9.982, 13.131], [7.224, 1.048, 11.07], [1.96, 7.996, 12.304], [1.752, 4.588, 14.515], [8.894, 4.899, 10.392], [3.397, 7.528, 12.947], [2.778, 10.134, 8.505], [0.99, 9.329, 12.153], [1.266, 2.675, 8.395], [3.678, 4.028, 8.707], [6.469, 0.862, 7.009], [4.182, 6.443, 11.953], [5.283, 10.025, 12.355], [7.397, 2.507, 13.395], [7.447, 4.266, 8.27], [7.717, 10.283, 6.953], [4.834, 8.659, 7.718], [3.55, 8.438, 5.426], [6.642, 0.101, 9.929], [1.484, 5.181, 7.115], [7.299, 7.582, 7.703], [2.439, 2.686, 12.751], [7.771, 9.516, 9.435], [9.193, 2.494, 11.416], [5.354, 0.035, 6.085], [4.34, 8.832, 12.889], [2.321, 7.546, 6.048], [2.697, 9.772, 18.776], [10.266, 4.24, 20.297], [3.658, 4.397, 24.523], [6.104, 7.891, 24.571], [7.804, 0.876, 20.913], [6.424, 6.139, 22.759], [7.54, 0.891, 23.039], [6.52, 3.886, 15.545], [3.703, 6.136, 22.563], [1.824, 7.571, 16.98], [2.609, 7.964, 20.798], [8.957, 9.639, 22.562], [7.541, 4.39, 23.045], [8.911, 7.892, 24.52], [3.657, 0.892, 24.514], [2.292, 7.888, 23.041], [6.099, 0.887, 24.564], [4.969, 2.86, 16.557], [5.076, 1.0, 20.564], [8.82, 2.612, 15.694], [9.325, 9.626, 20.361], [0.154, 9.556, 18.76], [8.905, 0.893, 24.515], [5.125, 7.926, 20.745], [1.422, 7.87, 18.889], [10.205, 6.139, 24.148], [2.339, 2.62, 18.834], [2.292, 4.39, 23.045], [4.957, 9.637, 24.143], [6.422, 2.641, 22.757], [1.177, 9.64, 22.761], [6.567, 4.458, 19.321], [3.464, 1.73, 16.148], [6.103, 4.386, 24.575], [0.136, 6.299, 18.893], [8.951, 2.644, 22.563], [4.954, 6.138, 24.151], [2.289, 0.891, 23.043], [3.702, 2.647, 22.564], [9.321, 6.193, 20.406], [7.544, 7.889, 23.044], [3.732, 2.652, 20.373], [1.173, 6.139, 22.754], [10.316, 1.107, 20.164], [8.017, 7.891, 14.838], [7.834, 7.894, 20.911], [9.092, 2.676, 20.505], [8.909, 4.397, 24.521], [3.705, 9.637, 22.558], [1.172, 2.64, 22.753], [2.528, 0.884, 20.83], [5.077, 4.299, 20.615], [2.738, 6.146, 18.962], [10.345, 7.944, 20.704], [1.327, 0.762, 18.82], [7.852, 9.649, 18.976], [10.204, 9.639, 24.15], [3.984, 6.152, 20.455], [0.854, 7.887, 24.571], [0.848, 0.891, 24.572], [4.954, 2.64, 24.15], [5.447, 6.178, 18.914], [0.852, 4.387, 24.571], [7.771, 4.407, 20.939], [3.661, 7.89, 24.513], [3.918, 9.664, 20.403], [10.203, 2.64, 24.148], [6.566, 7.906, 19.361], [5.3, 2.696, 18.566], [6.594, 0.845, 19.277], [6.428, 9.638, 22.751], [8.951, 6.141, 22.562], [1.398, 4.637, 19.058], [8.474, 9.391, 13.915], [6.37, 1.428, 15.782], [3.744, 4.396, 16.423], [4.341, 9.466, 15.981], [9.549, 0.184, 15.033], [7.878, 6.141, 18.97], [5.411, 9.623, 18.872], [9.258, 5.917, 16.276], [2.483, 5.965, 16.012], [3.331, 6.954, 14.416], [1.984, 3.062, 16.221], [7.773, 2.661, 18.973], [1.188, 4.593, 17.107], [0.428, 6.881, 10.13], [6.551, 5.988, 13.612]]}, "structure_after_r2SCAN": {"cell_angstrom": [10.5, 10.5, 30.0], "elements": "Si Si O O Si O O Si O Si Si Si O O O O Si Si O O O O Si O O O O O Si O Si O O O O O Si O Si O Si O O O O O O O O O Si O Si Si Si Si O Si O O O O O Si Si O O O O O O Si O O O O O O Hf O O O O O Hf O O Hf O Hf O O Hf O O O Hf Hf O Hf Hf O O Hf O O O O Hf Hf O Hf Hf Hf O O O O Hf O O O O O O O Hf O Hf Hf O O Hf O O O O Hf Hf Hf O Hf O O Sc Sc O O Cs O O O Cs Sc O Sc O O Cs Cs", "tags": "1001111011100101110100101010010110101001110001111110100011100001001110101122122121122222211111211212222112122221212111122211111121222121212111221111111111111111", "positions_angstrom": [[7.615, 3.159, 14.812], [10.06, 7.42, 6.524], [2.42, 7.739, 7.662], [3.862, 7.566, 9.694], [10.312, 2.49, 15.239], [0.493, 3.537, 9.543], [6.25, 6.037, 10.137], [6.4, 3.985, 7.07], [5.548, 10.075, 10.618], [2.836, 1.43, 12.105], [7.791, 2.48, 11.744], [7.18, 6.887, 6.218], [9.618, 8.591, 7.576], [4.4, 1.15, 12.453], [2.889, 2.609, 8.586], [0.8, 9.86, 10.627], [10.071, 4.02, 10.773], [7.308, 4.777, 9.869], [6.654, 5.325, 6.128], [0.518, 4.719, 11.868], [2.307, 5.9, 5.867], [6.117, 7.909, 5.487], [4.594, 6.264, 10.442], [0.992, 3.598, 7.061], [4.144, 4.71, 10.095], [8.722, 7.001, 5.658], [9.932, 9.453, 13.053], [6.251, 1.048, 8.634], [8.091, 9.01, 7.941], [2.981, 5.579, 20.034], [3.432, 8.661, 8.513], [2.613, 1.139, 10.525], [0.81, 3.051, 14.051], [0.709, 1.144, 8.508], [6.908, 3.602, 10.929], [4.889, 4.062, 7.64], [1.55, 4.049, 12.989], [2.571, 5.163, 8.341], [4.986, 8.916, 6.112], [1.804, 0.405, 12.866], [1.667, 0.272, 9.579], [0.799, 2.692, 16.52], [0.806, 8.001, 5.62], [0.138, 6.085, 7.285], [6.625, 2.439, 6.489], [6.526, 10.105, 13.163], [7.597, 1.096, 10.965], [1.771, 8.221, 12.439], [2.219, 5.168, 13.856], [8.893, 5.077, 10.254], [3.34, 7.819, 12.789], [2.778, 10.134, 8.505], [0.864, 9.639, 12.372], [1.266, 2.675, 8.395], [3.678, 4.028, 8.707], [6.469, 0.862, 7.009], [4.08, 6.56, 11.946], [5.256, 10.261, 12.228], [7.546, 2.367, 13.318], [7.447, 4.266, 8.27], [7.717, 10.283, 6.953], [4.834, 8.659, 7.718], [3.55, 8.438, 5.426], [6.816, 0.197, 9.907], [1.484, 5.181, 7.115], [7.299, 7.582, 7.703], [2.523, 3.007, 12.208], [7.857, 9.525, 9.433], [9.362, 2.788, 11.483], [5.354, 0.035, 6.085], [4.139, 9.123, 12.331], [2.321, 7.546, 6.048], [3.072, 10.9, 18.037], [10.602, 5.384, 19.548], [4.039, 5.595, 23.631], [6.484, 9.089, 23.678], [8.14, 2.078, 19.982], [6.804, 7.338, 21.866], [7.921, 2.09, 22.146], [6.69, 4.462, 14.677], [4.083, 7.334, 21.67], [1.91, 8.804, 16.298], [3.016, 9.076, 19.968], [9.338, 10.837, 21.669], [7.921, 5.589, 22.152], [9.292, 9.09, 23.627], [4.038, 2.09, 23.621], [2.672, 9.087, 22.148], [6.479, 2.085, 23.671], [5.154, 3.869, 15.89], [5.455, 2.142, 19.592], [9.106, 3.62, 15.177], [9.612, 10.828, 19.524], [0.534, 10.779, 18.04], [9.286, 2.092, 23.623], [5.57, 9.086, 19.625], [1.693, 9.097, 18.257], [10.586, 7.337, 23.255], [2.756, 3.767, 18.014], [2.672, 5.589, 22.152], [5.337, 10.835, 23.25], [6.803, 3.84, 21.864], [1.558, 10.838, 21.868], [6.938, 5.643, 18.431], [3.727, 2.748, 15.321], [6.483, 5.584, 23.682], [0.538, 7.414, 18.177], [9.331, 3.843, 21.67], [5.335, 7.336, 23.258], [2.669, 2.089, 22.15], [4.082, 3.845, 21.672], [9.617, 7.364, 19.556], [7.924, 9.087, 22.152], [4.209, 3.842, 19.536], [1.553, 7.337, 21.861], [10.676, 2.283, 19.5], [7.503, 9.326, 16.021], [8.17, 9.077, 19.881], [9.392, 3.825, 19.627], [9.29, 5.595, 23.628], [4.085, 10.835, 21.666], [1.552, 3.838, 21.861], [2.932, 2.092, 20.02], [5.469, 5.554, 19.78], [3.106, 7.299, 18.023], [10.693, 9.126, 19.876], [1.733, 1.925, 18.27], [8.294, 10.902, 18.027], [10.585, 10.837, 23.257], [4.421, 7.373, 19.532], [1.234, 9.085, 23.678], [1.228, 2.089, 23.679], [5.334, 3.838, 23.257], [5.823, 7.308, 17.891], [1.233, 5.585, 23.678], [8.135, 5.613, 20.064], [4.042, 9.088, 23.62], [4.437, 10.82, 19.518], [10.583, 3.838, 23.255], [7.055, 9.084, 18.1], [5.642, 3.932, 17.835], [6.991, 1.992, 18.176], [6.808, 10.836, 21.858], [9.332, 7.34, 21.669], [1.709, 5.739, 18.431], [8.258, 10.219, 14.462], [6.852, 2.279, 15.924], [4.041, 5.389, 15.971], [4.253, 10.437, 15.445], [9.584, 1.104, 15.002], [8.298, 7.228, 18.007], [5.804, 10.811, 17.873], [9.88, 7.167, 15.411], [2.808, 7.102, 15.989], [3.688, 7.632, 14.306], [2.261, 4.091, 15.691], [8.163, 3.917, 18.044], [1.428, 5.686, 16.442], [0.461, 7.12, 10.109], [6.472, 7.236, 13.984]]}, "run_times": ["melt and quench of 2 cells with the learned potential PET-MAD, 64 runs (160 atoms): 2,066 to 4,854 s each on 4 vCPUs (AMD EPYC, Intel Xeon).", "r²SCAN relaxation, 127 runs (160 atoms): 124 to 1,353 s each on 16 vCPUs (AMD EPYC, Intel Xeon).", "HSE06 single point, 4 runs (160 atoms): 469 to 1,361 s each on 16 vCPUs (AMD EPYC, Intel Xeon)."]}